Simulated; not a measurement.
{"formula": "Cd3(PO4)2", "space_group": "P2_1/c", "property": "refractive index and optical absorption", "method": {"name": "r²SCAN by independent particles, moved to HSE06's gap, without excitons, local fields, phonons or spin–orbit coupling", "program": "dft", "known_error": "In our tests on 54 crystals with direct gaps over 1.2 eV, it missed the refractive index measured below the gap by 3% on average, while Abbe numbers were about a quarter too high, and absorption near the edge was often only half the measured."}, "notes": ["The remaining notes are on the crystal's structure and ground state.", "The gap in r²SCAN is typically 20 to 30% too narrow, by our tests."], "caution": "The crystal's structure or ground state is in some doubt; see the notes after the results.", "structure": {"cell": {"a": 5.252, "b": 9.715, "c": 8.609, "beta": 127.88}, "sites": [["Cd", "2a", 0, 0, 0], ["Cd", "4e", 0.1611, 0.1341, 0.6731], ["P", "4e", 0.3248, 0.6855, 0.3233], ["O", "4e", 0.0719, 0.5925, 0.149], ["O", "4e", 0.2137, 0.6632, 0.7824], ["O", "4e", 0.3656, 0.6333, 0.5074], ["O", "4e", 0.3514, 0.173, 0.1436]], "relaxed_in": "r²SCAN", "starting_structure": "a guess, made by putting other elements into another crystal's structure, and relaxing or resizing it with learned potentials"}, "values": {"refractive_index_at_long_wavelengths": 1.71, "electronic_permittivity": 2.93, "refractive_index_at_589_nm": 1.73, "refractive_index_at_589_nm_by_polarisation": {"nearly perpendicular to the ab plane": 1.72, "at 4° from a": 1.73, "along b": 1.75}, "birefringence_at_long_wavelengths": 0.029, "birefringence_at_589_nm": 0.03, "abbe_number": 55, "onset_of_direct_absorption_at_1_per_μm_eV": 5.46, "onset_above_band_gap_eV": 1.4, "onset_of_direct_absorption_at_10_per_μm_eV": 6.27, "direct_absorption_at_589_nm_per_μm": 0, "efficiency_of_an_ideal_solar_cell_0.5_μm_thick_by_direct_absorption_percent": 0.0}, "ground_state": {"method": "r²SCAN", "program": "dft", "energy_above_hull_meV_per_atom": 0, "magnetic_order": "none"}, "notes_on_the_results": {"notes": ["Every transition is moved up by 1.20 eV, which makes the least direct gap 4.60 eV, as in HSE06. The band gap in HSE06 is 4.06 eV, and without phonons nothing is absorbed between the two.", "The transition across r²SCAN's least direct gap, at Γ, is forbidden or nearly so: its Kane energy 2|p|²/m is under 0.01 eV. The first transition at that point whose mean Kane energy is 1 eV or more lies 1.29 eV higher.", "Direct absorption that is under 1 per μm, but can still matter in a thick piece, begins at the least direct gap of 4.60 eV.", "Some polarisation reaches 1 per μm at 5.39 eV, and at 5.63 eV all of them do, a spread of 0.25 eV. The first polarisation lies at 26° from c and the last along b, 90° apart.", "Up to 12 eV, the mean ε₂, smoothed by 0.1 eV, has a peak of 2.0 at 8.1 eV.", "The onsets share the error of HSE06's gap. In our tests on crystals other than halides to which it gave 4 to 6 eV, HSE06 missed 14 measured band gaps by 0.4 eV on average, nearly always too narrow, and 28 edges of absorption by as much, either way.", "The remaining notes are on the crystal's structure and ground state.", "The crystal's relaxation moved far from the starting structure."]}, "run_times": {"this_property": ["HSE06 single point with band energies (26 atoms, 45 k-points, bands at 7 k-points): 56 s on 16 vCPUs (Intel Xeon).", "r²SCAN single point with independent-particle optics (26 atoms, 48 k-points, 24-point k-mesh for the optics, 194 bands, k·p interpolation between the k-points): 2.7 min on 4 vCPUs (Intel Xeon).", "r²SCAN single point with independent-particle optics (26 atoms, 48 k-points, 1 k-point for the optics, 41 empty bands): 59 s on 4 vCPUs (Intel Xeon).", "Together these used 30 vCPU-minutes."]}}